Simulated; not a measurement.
{"series": "Loss of X from Ti(NMe2)3X as a radical, in the gas", "what_changes": "the ligand X", "about": "These values are gathered from the members' own records, and the series may have further members that aren't given here. A pair of members is compared in the methods that have both. The methods disagree on it if two put it in opposite orders, each by more than any stated margin, and it's otherwise too close to tell if one is within that margin. Signs are counted likewise. A percentage is null where the mean size is within the margin. Agreement between methods doesn't show that they're right.", "quantities": [{"quantity": "the reaction's enthalpy at 298 K, in kJ/mol", "methods_and_checks": ["Single points, in Gaussian bases, on PBE0-D3(BJ) structures, with shared vibrational and spin–orbit terms. CCSD(T) is in a triple-zeta basis, with MP2's correction to quadruple zeta. A member may never have been made. The check that follows covers only the members that are marked as within it. On 30 measured transition metals' bond enthalpies (nearly all to F, Cl or methyl, and none of them to Zr or Hf), ωB97M-V is off by a mean of 18 kJ/mol (4.8%), and passes the marks that were set beforehand."], "members": [{"member": "TiCp(NMe2)3 (X = Cp)", "note": "ωB97M-V's reaction energy is 40 kJ/mol below CCSD(T)'s 379 (both electronic), so the main value is unsure.", "ωB97M-V": 323.7, "PBE0-D3(BJ)": 323.5, "r²SCAN-D4": 332.7, "ωB97M(2)": 364.3, "CCSD(T)": 363.8}, {"member": "TiH(NMe2)3 (X = H)", "ωB97M-V": 278.6, "PBE0-D3(BJ)": 271.0, "r²SCAN-D4": 290.7, "ωB97M(2)": 292.8, "CCSD(T)": 299.2}, {"member": "TiMe(NMe2)3 (X = Me)", "note": "It's within the check.", "ωB97M-V": 265.1, "PBE0-D3(BJ)": 262.9, "r²SCAN-D4": 266.4, "ωB97M(2)": 280.9, "CCSD(T)": 283.1}, {"member": "TiEt(NMe2)3 (X = Et)", "note": "It's within the check.", "ωB97M-V": 241.9, "PBE0-D3(BJ)": 238.8, "r²SCAN-D4": 241.6, "ωB97M(2)": 259.8, "CCSD(T)": 265.2}, {"member": "Ti(nPr)(NMe2)3 (X = nPr, propyl)", "note": "It's within the check.", "ωB97M-V": 247.7, "PBE0-D3(BJ)": 243.9, "r²SCAN-D4": 246.8, "ωB97M(2)": 265.6, "CCSD(T)": 271.7}, {"member": "Ti(iPr)(NMe2)3 (X = iPr, isopropyl)", "note": "It's within the check. ωB97M-V's reaction energy is 28 kJ/mol below CCSD(T)'s 263 (both electronic), so the main value is unsure.", "ωB97M-V": 224.9, "PBE0-D3(BJ)": 220.1, "r²SCAN-D4": 222.9, "ωB97M(2)": 244.8, "CCSD(T)": 252.8}, {"member": "Ti(nBu)(NMe2)3 (X = nBu, butyl)", "note": "It's within the check.", "ωB97M-V": 249.1, "PBE0-D3(BJ)": 245.2, "r²SCAN-D4": 247.9, "ωB97M(2)": 267.0, "CCSD(T)": 273.3}, {"member": "Ti(iBu)(NMe2)3 (X = iBu, isobutyl)", "note": "It's within the check.", "ωB97M-V": 251.6, "PBE0-D3(BJ)": 247.3, "r²SCAN-D4": 250.5, "ωB97M(2)": 269.6, "CCSD(T)": 275.7}, {"member": "Ti(tBu)(NMe2)3 (X = tBu, tert-butyl)", "note": "It's within the check. ωB97M-V's reaction energy is 31 kJ/mol below CCSD(T)'s 255 (both electronic), so the main value is unsure.", "ωB97M-V": 215.1, "PBE0-D3(BJ)": 208.0, "r²SCAN-D4": 210.3, "ωB97M(2)": 237.0, "CCSD(T)": 246.1}, {"member": "Ti(CH2tBu)(NMe2)3 (X = CH2tBu, neopentyl)", "note": "It's within the check.", "ωB97M-V": 250.0, "PBE0-D3(BJ)": 245.1, "r²SCAN-D4": 247.7, "ωB97M(2)": 267.7, "CCSD(T)": 274.2}, {"member": "Ti(CH2SiMe3)(NMe2)3 (X = CH2SiMe3, trimethylsilylmethyl)", "note": "It's within the check. ωB97M-V's reaction energy is 25 kJ/mol below CCSD(T)'s 308 (both electronic), so the main value is unsure.", "ωB97M-V": 273.9, "PBE0-D3(BJ)": 273.2, "r²SCAN-D4": 275.2, "ωB97M(2)": 293.4, "CCSD(T)": 299.0}, {"member": "Ti(CH2Ph)(NMe2)3 (X = CH2Ph, benzyl)", "note": "It's within the check. ωB97M-V's reaction energy is 27 kJ/mol below CCSD(T)'s 267 (both electronic), so the main value is unsure.", "ωB97M-V": 231.2, "PBE0-D3(BJ)": 230.2, "r²SCAN-D4": 234.3, "ωB97M(2)": 254.5, "CCSD(T)": 258.4}, {"member": "Ti(CF3)(NMe2)3 (X = CF3, trifluoromethyl)", "note": "It's within the check.", "ωB97M-V": 301.4, "PBE0-D3(BJ)": 284.6, "r²SCAN-D4": 299.8, "ωB97M(2)": 317.5, "CCSD(T)": 320.0}, {"member": "Ti(vinyl)(NMe2)3 (X = vinyl, vinyl)", "ωB97M-V": 301.8, "PBE0-D3(BJ)": 299.7, "r²SCAN-D4": 303.7, "ωB97M(2)": 322.1, "CCSD(T)": 325.4}, {"member": "TiPh(NMe2)3 (X = Ph)", "note": "ωB97M-V's reaction energy is 26 kJ/mol below CCSD(T)'s 347 (both electronic), so the main value is unsure.", "ωB97M-V": 312.0, "PBE0-D3(BJ)": 308.3, "r²SCAN-D4": 309.6, "ωB97M(2)": 334.7, "CCSD(T)": 338.5}, {"member": "Ti(SiH3)(NMe2)3 (X = SiH3, silyl)", "ωB97M-V": 235.1, "PBE0-D3(BJ)": 237.3, "r²SCAN-D4": 242.1, "ωB97M(2)": 255.3, "CCSD(T)": 257.5}, {"member": "Ti(SiMe3)(NMe2)3 (X = SiMe3, trimethylsilyl)", "ωB97M-V": 225.5, "PBE0-D3(BJ)": 221.5, "r²SCAN-D4": 223.9, "ωB97M(2)": 242.5, "CCSD(T)": 248.6}, {"member": "Ti(SiCl3)(NMe2)3 (X = SiCl3, trichlorosilyl)", "note": "ωB97M-V's reaction energy is 26 kJ/mol below CCSD(T)'s 315 (both electronic), so the main value is unsure.", "ωB97M-V": 280.6, "PBE0-D3(BJ)": 280.4, "r²SCAN-D4": 281.6, "ωB97M(2)": 305.5, "CCSD(T)": 306.4}, {"member": "Ti(GeH3)(NMe2)3 (X = GeH3, germyl)", "note": "ωB97M-V's reaction energy is 34 kJ/mol below CCSD(T)'s 271 (both electronic), so the main value is unsure.", "ωB97M-V": 228.5, "PBE0-D3(BJ)": 238.0, "r²SCAN-D4": 247.2, "ωB97M(2)": 257.8, "CCSD(T)": 262.8}, {"member": "TiF(NMe2)3 (X = F)", "note": "It's within the check.", "ωB97M-V": 603.8, "PBE0-D3(BJ)": 600.5, "r²SCAN-D4": 631.8, "ωB97M(2)": 620.7, "CCSD(T)": 624.1}, {"member": "TiCl(NMe2)3 (X = Cl)", "note": "It's within the check.", "ωB97M-V": 466.8, "PBE0-D3(BJ)": 472.7, "r²SCAN-D4": 496.4, "ωB97M(2)": 489.7, "CCSD(T)": 487.9}, {"member": "TiBr(NMe2)3 (X = Br)", "note": "It's within the check. ωB97M-V's reaction energy is 38 kJ/mol below CCSD(T)'s 450 (both electronic), so the main value is unsure.", "ωB97M-V": 393.0, "PBE0-D3(BJ)": 409.2, "r²SCAN-D4": 432.4, "ωB97M(2)": 429.9, "CCSD(T)": 430.6}, {"member": "TiI(NMe2)3 (X = I)", "note": "It's within the check. ωB97M-V's reaction energy is 43 kJ/mol below CCSD(T)'s 394 (both electronic), so the main value is unsure.", "ωB97M-V": 315.0, "PBE0-D3(BJ)": 335.1, "r²SCAN-D4": 352.1, "ωB97M(2)": 357.4, "CCSD(T)": 357.6}, {"member": "Ti(NCO)(NMe2)3 (X = NCO, isocyanato)", "note": "ωB97M-V's reaction energy is 31 kJ/mol below CCSD(T)'s 508 (both electronic), so the main value is unsure.", "ωB97M-V": 466.1, "PBE0-D3(BJ)": 474.5, "r²SCAN-D4": 487.2, "ωB97M(2)": 495.7, "CCSD(T)": 497.5}, {"member": "Ti(NH2)(NMe2)3 (X = NH2, amido)", "ωB97M-V": 365.7, "PBE0-D3(BJ)": 363.9, "r²SCAN-D4": 374.7, "ωB97M(2)": 385.5, "CCSD(T)": 388.2}, {"member": "Ti(NHMe)(NMe2)3 (X = NHMe, methylamido)", "note": "ωB97M-V's reaction energy is 29 kJ/mol below CCSD(T)'s 376 (both electronic), so the main value is unsure.", "ωB97M-V": 336.1, "PBE0-D3(BJ)": 334.9, "r²SCAN-D4": 343.9, "ωB97M(2)": 359.1, "CCSD(T)": 365.3}, {"member": "Ti(NHEt)(NMe2)3 (X = NHEt, ethylamido)", "note": "ωB97M-V's reaction energy is 31 kJ/mol below CCSD(T)'s 380 (both electronic), so the main value is unsure.", "ωB97M-V": 338.1, "PBE0-D3(BJ)": 337.2, "r²SCAN-D4": 346.1, "ωB97M(2)": 361.9, "CCSD(T)": 369.1}, {"member": "Ti(NHtBu)(NMe2)3 (X = NHtBu, tert-butylamido)", "note": "ωB97M-V's reaction energy is 31 kJ/mol below CCSD(T)'s 387 (both electronic), so the main value is unsure.", "ωB97M-V": 346.2, "PBE0-D3(BJ)": 343.8, "r²SCAN-D4": 352.3, "ωB97M(2)": 369.8, "CCSD(T)": 377.0}, {"member": "Ti(NMe2)4 (X = NMe2, dimethylamido)", "note": "ωB97M-V's reaction energy is 34 kJ/mol below CCSD(T)'s 361 (both electronic), so the main value is unsure.", "ωB97M-V": 316.8, "PBE0-D3(BJ)": 316.2, "r²SCAN-D4": 323.8, "ωB97M(2)": 342.7, "CCSD(T)": 350.7}, {"member": "Ti(NMe2)3(NEt2) (X = NEt2, diethylamido)", "note": "ωB97M-V's reaction energy is 36 kJ/mol below CCSD(T)'s 360 (both electronic), so the main value is unsure.", "ωB97M-V": 312.2, "PBE0-D3(BJ)": 311.5, "r²SCAN-D4": 317.6, "ωB97M(2)": 338.6, "CCSD(T)": 348.6}, {"member": "Ti(NMe2)3(NiPr2) (X = NiPr2, diisopropylamido)", "ωB97M-V": 316.0, "PBE0-D3(BJ)": 312.8, "r²SCAN-D4": 317.8, "ωB97M(2)": 341.5}, {"member": "Ti(NMe2)3(NC4H8) (X = NC4H8, pyrrolidino)", "note": "ωB97M-V's reaction energy is 35 kJ/mol below CCSD(T)'s 358 (both electronic), so the main value is unsure.", "ωB97M-V": 312.0, "PBE0-D3(BJ)": 310.3, "r²SCAN-D4": 317.0, "ωB97M(2)": 339.0, "CCSD(T)": 347.5}, {"member": "Ti(NMe2)3(NSi2H6) (X = NSi2H6, disilylamido)", "note": "ωB97M-V's reaction energy is 35 kJ/mol below CCSD(T)'s 461 (both electronic), so the main value is unsure.", "ωB97M-V": 415.8, "PBE0-D3(BJ)": 415.9, "r²SCAN-D4": 419.0, "ωB97M(2)": 442.4, "CCSD(T)": 450.6}, {"member": "Ti(NMe2)3(hmds) (X = hmds, bis(trimethylsilyl)amido)", "ωB97M-V": 403.3, "PBE0-D3(BJ)": 400.4, "r²SCAN-D4": 399.9, "ωB97M(2)": 427.7}, {"member": "Ti(NMe2)3(OH) (X = OH, hydroxo)", "ωB97M-V": 471.9, "PBE0-D3(BJ)": 468.8, "r²SCAN-D4": 489.7, "ωB97M(2)": 492.6, "CCSD(T)": 496.6}, {"member": "Ti(NMe2)3(OMe) (X = OMe, methoxo)", "note": "ωB97M-V's reaction energy is 36 kJ/mol below CCSD(T)'s 469 (both electronic), so the main value is unsure.", "ωB97M-V": 418.2, "PBE0-D3(BJ)": 414.5, "r²SCAN-D4": 430.8, "ωB97M(2)": 444.8, "CCSD(T)": 454.1}, {"member": "Ti(NMe2)3(OEt) (X = OEt, ethoxo)", "note": "ωB97M-V's reaction energy is 38 kJ/mol below CCSD(T)'s 474 (both electronic), so the main value is unsure.", "ωB97M-V": 421.6, "PBE0-D3(BJ)": 417.3, "r²SCAN-D4": 433.4, "ωB97M(2)": 448.8, "CCSD(T)": 459.7}, {"member": "Ti(NMe2)3(OiPr) (X = OiPr, isopropoxo)", "note": "ωB97M-V's reaction energy is 37 kJ/mol below CCSD(T)'s 479 (both electronic), so the main value is unsure.", "ωB97M-V": 431.5, "PBE0-D3(BJ)": 427.4, "r²SCAN-D4": 442.1, "ωB97M(2)": 457.9, "CCSD(T)": 468.2}, {"member": "Ti(NMe2)3(OtBu) (X = OtBu, tert-butoxo)", "note": "ωB97M-V's reaction energy is 37 kJ/mol below CCSD(T)'s 483 (both electronic), so the main value is unsure.", "ωB97M-V": 435.1, "PBE0-D3(BJ)": 430.6, "r²SCAN-D4": 445.1, "ωB97M(2)": 461.8, "CCSD(T)": 472.4}, {"member": "Ti(NMe2)3(OCH2CF3) (X = OCH2CF3, 2,2,2-trifluoroethoxo)", "note": "ωB97M-V's reaction energy is 36 kJ/mol below CCSD(T)'s 492 (both electronic), so the main value is unsure.", "ωB97M-V": 441.8, "PBE0-D3(BJ)": 435.6, "r²SCAN-D4": 453.2, "ωB97M(2)": 468.1, "CCSD(T)": 478.2}, {"member": "Ti(NMe2)3(OPh) (X = OPh, phenoxo)", "note": "ωB97M-V's reaction energy is 32 kJ/mol below CCSD(T)'s 411 (both electronic), so the main value is unsure.", "ωB97M-V": 368.9, "PBE0-D3(BJ)": 370.4, "r²SCAN-D4": 384.0, "ωB97M(2)": 395.9, "CCSD(T)": 401.1}, {"member": "Ti(NMe2)3(OSiH3) (X = OSiH3, siloxo)", "note": "ωB97M-V's reaction energy is 36 kJ/mol below CCSD(T)'s 553 (both electronic), so the main value is unsure.", "ωB97M-V": 505.6, "PBE0-D3(BJ)": 502.5, "r²SCAN-D4": 518.4, "ωB97M(2)": 532.6, "CCSD(T)": 542.0}, {"member": "Ti(NMe2)3(OSiMe3) (X = OSiMe3, trimethylsiloxo)", "note": "ωB97M-V's reaction energy is 37 kJ/mol below CCSD(T)'s 551 (both electronic), so the main value is unsure.", "ωB97M-V": 505.1, "PBE0-D3(BJ)": 501.5, "r²SCAN-D4": 515.0, "ωB97M(2)": 531.1, "CCSD(T)": 542.2}, {"member": "Ti(NMe2)3(SH) (X = SH, sulfanyl)", "note": "ωB97M-V's reaction energy is 25 kJ/mol below CCSD(T)'s 379 (both electronic), so the main value is unsure.", "ωB97M-V": 344.2, "PBE0-D3(BJ)": 352.4, "r²SCAN-D4": 368.8, "ωB97M(2)": 370.5, "CCSD(T)": 369.4}, {"member": "Ti(NMe2)3(SMe) (X = SMe, methanethiolato)", "note": "ωB97M-V's reaction energy is 29 kJ/mol below CCSD(T)'s 356 (both electronic), so the main value is unsure.", "ωB97M-V": 313.9, "PBE0-D3(BJ)": 321.5, "r²SCAN-D4": 336.6, "ωB97M(2)": 341.6, "CCSD(T)": 343.3}, {"member": "Ti(NMe2)3(StBu) (X = StBu, tert-butanethiolato)", "note": "ωB97M-V's reaction energy is 31 kJ/mol below CCSD(T)'s 361 (both electronic), so the main value is unsure.", "ωB97M-V": 319.7, "PBE0-D3(BJ)": 326.4, "r²SCAN-D4": 340.9, "ωB97M(2)": 347.7, "CCSD(T)": 350.6}, {"member": "Ti(NMe2)3(O2CH) (X = O2CH, formato)", "note": "ωB97M-V's reaction energy is 36 kJ/mol below CCSD(T)'s 533 (both electronic), so the main value is unsure. CCSD(T) is unsure for O2CH, whose T1 diagnostic is 0.050. The DFT code warned of O2CH in CCSD(T) (other roots, reference not lowest), so that method's value is less sure.", "ωB97M-V": 476.8, "PBE0-D3(BJ)": 457.9, "r²SCAN-D4": 464.5, "ωB97M(2)": 502.6, "CCSD(T)": 512.5}, {"member": "Ti(NMe2)3(OAc) (X = OAc, acetato)", "note": "ωB97M-V's reaction energy is 32 kJ/mol below CCSD(T)'s 519 (both electronic), so the main value is unsure. The DFT code warned of OAc in CCSD(T) (other roots, reference not lowest), so that method's value is less sure.", "ωB97M-V": 475.1, "PBE0-D3(BJ)": 456.9, "r²SCAN-D4": 465.5, "ωB97M(2)": 498.3, "CCSD(T)": 507.0}, {"member": "Ti(NMe2)3(acac) (X = acac, acetylacetonato)", "note": "ωB97M-V's reaction energy is 37 kJ/mol below CCSD(T)'s 463 (both electronic), so the main value is unsure.", "ωB97M-V": 414.4, "PBE0-D3(BJ)": 415.7, "r²SCAN-D4": 437.9, "ωB97M(2)": 446.2, "CCSD(T)": 451.1}, {"member": "Ti(NMe2)3(hfac) (X = hfac, hexafluoroacetylacetonato)", "ωB97M-V": 449.5, "PBE0-D3(BJ)": 452.2, "r²SCAN-D4": 476.3, "ωB97M(2)": 483.1}, {"member": "Ti(NMe2)3(Me-amd) (X = Me-amd, N,N'-dimethylacetamidinato)", "note": "ωB97M-V's reaction energy is 39 kJ/mol below CCSD(T)'s 413 (both electronic), so the main value is unsure. The DFT code warned of Me-amd in CCSD(T) (reference not lowest), so that method's value is less sure.", "ωB97M-V": 363.2, "PBE0-D3(BJ)": 360.7, "r²SCAN-D4": 368.9, "ωB97M(2)": 395.0, "CCSD(T)": 401.9}, {"member": "Ti(NMe2)3(iPr-amd) (X = iPr-amd, N,N'-diisopropylacetamidinato)", "ωB97M-V": 370.7, "PBE0-D3(BJ)": 366.6, "r²SCAN-D4": 371.9, "ωB97M(2)": 399.9}, {"member": "Ti(NMe2)3(dmae) (X = dmae, 2-dimethylaminoethoxo)", "note": "ωB97M-V's reaction energy is 42 kJ/mol below CCSD(T)'s 487 (both electronic), so the main value is unsure.", "ωB97M-V": 432.3, "PBE0-D3(BJ)": 412.9, "r²SCAN-D4": 417.6, "ωB97M(2)": 458.2, "CCSD(T)": 474.5}, {"member": "Ti(NMe2)3(dmp) (X = dmp, 3-dimethylaminopropyl)", "note": "ωB97M-V's reaction energy is 30 kJ/mol below CCSD(T)'s 309 (both electronic), so the main value is unsure.", "ωB97M-V": 267.8, "PBE0-D3(BJ)": 261.6, "r²SCAN-D4": 265.6, "ωB97M(2)": 290.3, "CCSD(T)": 297.7}], "agreement": {"margin": 4.0, "all methods": {"on_each_member's_sign": {"agree": 54, "disagree": 0}, "on_each_pair's_order": {"agree": 1329, "disagree": 33, "too_close_to_tell": 69}}, "PBE0-D3(BJ) against ωB97M-V": {"on_each_member's_sign": {"agree": 54, "disagree": 0}, "on_each_pair's_order": {"agree": 1355, "disagree": 10, "too_close_to_tell": 66}, "mean_difference": -1.86, "mean_absolute_difference_as_percent_of_the_mean_size": 1.5, "mean_absolute_difference_in_changes_between_members_as_percent_of_their_mean_size": 7.0}, "r²SCAN-D4 against ωB97M-V": {"on_each_member's_sign": {"agree": 54, "disagree": 0}, "on_each_pair's_order": {"agree": 1343, "disagree": 21, "too_close_to_tell": 67}, "mean_difference": 8.17, "mean_absolute_difference_as_percent_of_the_mean_size": 3.0, "mean_absolute_difference_in_changes_between_members_as_percent_of_their_mean_size": 12.6}, "ωB97M(2) against ωB97M-V": {"on_each_member's_sign": {"agree": 54, "disagree": 0}, "on_each_pair's_order": {"agree": 1364, "disagree": 2, "too_close_to_tell": 65}, "mean_difference": 24.6, "mean_absolute_difference_as_percent_of_the_mean_size": 7.0, "mean_absolute_difference_in_changes_between_members_as_percent_of_their_mean_size": 6.2}, "CCSD(T) against ωB97M-V": {"on_each_member's_sign": {"agree": 50, "disagree": 0}, "on_each_pair's_order": {"agree": 1166, "disagree": 2, "too_close_to_tell": 57}, "mean_difference": 30.1, "mean_absolute_difference_as_percent_of_the_mean_size": 8.7, "mean_absolute_difference_in_changes_between_members_as_percent_of_their_mean_size": 7.2}}}, {"quantity": "the length of the bond that breaks, in Å", "methods_and_checks": ["Relaxed in PBE0-D3(BJ), in the DFT code. On 33 measured gas-phase bond lengths, PBE0-D3(BJ) is off by a mean of 0.009 Å (0.5%), and passes the marks that were set beforehand."], "members": [{"member": "TiH(NMe2)3 (X = H)", "PBE0-D3(BJ)": 1.736}, {"member": "TiMe(NMe2)3 (X = Me)", "PBE0-D3(BJ)": 2.11}, {"member": "TiEt(NMe2)3 (X = Et)", "PBE0-D3(BJ)": 2.112}, {"member": "Ti(nPr)(NMe2)3 (X = nPr, propyl)", "PBE0-D3(BJ)": 2.118}, {"member": "Ti(iPr)(NMe2)3 (X = iPr, isopropyl)", "PBE0-D3(BJ)": 2.124}, {"member": "Ti(nBu)(NMe2)3 (X = nBu, butyl)", "PBE0-D3(BJ)": 2.117}, {"member": "Ti(iBu)(NMe2)3 (X = iBu, isobutyl)", "PBE0-D3(BJ)": 2.118}, {"member": "Ti(tBu)(NMe2)3 (X = tBu, tert-butyl)", "PBE0-D3(BJ)": 2.153}, {"member": "Ti(CH2tBu)(NMe2)3 (X = CH2tBu, neopentyl)", "PBE0-D3(BJ)": 2.123}, {"member": "Ti(CH2SiMe3)(NMe2)3 (X = CH2SiMe3, trimethylsilylmethyl)", "PBE0-D3(BJ)": 2.11}, {"member": "Ti(CH2Ph)(NMe2)3 (X = CH2Ph, benzyl)", "PBE0-D3(BJ)": 2.139}, {"member": "Ti(CF3)(NMe2)3 (X = CF3, trifluoromethyl)", "PBE0-D3(BJ)": 2.19}, {"member": "Ti(vinyl)(NMe2)3 (X = vinyl, vinyl)", "PBE0-D3(BJ)": 2.104}, {"member": "TiPh(NMe2)3 (X = Ph)", "PBE0-D3(BJ)": 2.12}, {"member": "Ti(SiH3)(NMe2)3 (X = SiH3, silyl)", "PBE0-D3(BJ)": 2.607}, {"member": "Ti(SiMe3)(NMe2)3 (X = SiMe3, trimethylsilyl)", "PBE0-D3(BJ)": 2.604}, {"member": "Ti(SiCl3)(NMe2)3 (X = SiCl3, trichlorosilyl)", "PBE0-D3(BJ)": 2.587}, {"member": "Ti(GeH3)(NMe2)3 (X = GeH3, germyl)", "PBE0-D3(BJ)": 2.624}, {"member": "TiF(NMe2)3 (X = F)", "PBE0-D3(BJ)": 1.807}, {"member": "TiCl(NMe2)3 (X = Cl)", "PBE0-D3(BJ)": 2.274}, {"member": "TiBr(NMe2)3 (X = Br)", "PBE0-D3(BJ)": 2.431}, {"member": "TiI(NMe2)3 (X = I)", "PBE0-D3(BJ)": 2.66}, {"member": "Ti(NCO)(NMe2)3 (X = NCO, isocyanato)", "PBE0-D3(BJ)": 1.958}, {"member": "Ti(NH2)(NMe2)3 (X = NH2, amido)", "PBE0-D3(BJ)": 1.921}, {"member": "Ti(NHMe)(NMe2)3 (X = NHMe, methylamido)", "PBE0-D3(BJ)": 1.913}, {"member": "Ti(NHEt)(NMe2)3 (X = NHEt, ethylamido)", "PBE0-D3(BJ)": 1.913}, {"member": "Ti(NHtBu)(NMe2)3 (X = NHtBu, tert-butylamido)", "PBE0-D3(BJ)": 1.903}, {"member": "Ti(NMe2)4 (X = NMe2, dimethylamido)", "PBE0-D3(BJ)": 1.903}, {"member": "Ti(NMe2)3(NEt2) (X = NEt2, diethylamido)", "PBE0-D3(BJ)": 1.9}, {"member": "Ti(NMe2)3(NiPr2) (X = NiPr2, diisopropylamido)", "PBE0-D3(BJ)": 1.904}, {"member": "Ti(NMe2)3(NC4H8) (X = NC4H8, pyrrolidino)", "PBE0-D3(BJ)": 1.904}, {"member": "Ti(NMe2)3(NSi2H6) (X = NSi2H6, disilylamido)", "PBE0-D3(BJ)": 1.939}, {"member": "Ti(NMe2)3(hmds) (X = hmds, bis(trimethylsilyl)amido)", "PBE0-D3(BJ)": 1.937}, {"member": "Ti(NMe2)3(OH) (X = OH, hydroxo)", "PBE0-D3(BJ)": 1.833}, {"member": "Ti(NMe2)3(OMe) (X = OMe, methoxo)", "PBE0-D3(BJ)": 1.806}, {"member": "Ti(NMe2)3(OEt) (X = OEt, ethoxo)", "PBE0-D3(BJ)": 1.81}, {"member": "Ti(NMe2)3(OiPr) (X = OiPr, isopropoxo)", "PBE0-D3(BJ)": 1.805}, {"member": "Ti(NMe2)3(OtBu) (X = OtBu, tert-butoxo)", "PBE0-D3(BJ)": 1.802}, {"member": "Ti(NMe2)3(OCH2CF3) (X = OCH2CF3, 2,2,2-trifluoroethoxo)", "PBE0-D3(BJ)": 1.841}, {"member": "Ti(NMe2)3(OPh) (X = OPh, phenoxo)", "PBE0-D3(BJ)": 1.852}, {"member": "Ti(NMe2)3(OSiH3) (X = OSiH3, siloxo)", "PBE0-D3(BJ)": 1.843}, {"member": "Ti(NMe2)3(OSiMe3) (X = OSiMe3, trimethylsiloxo)", "PBE0-D3(BJ)": 1.826}, {"member": "Ti(NMe2)3(SH) (X = SH, sulfanyl)", "PBE0-D3(BJ)": 2.363}, {"member": "Ti(NMe2)3(SMe) (X = SMe, methanethiolato)", "PBE0-D3(BJ)": 2.345}, {"member": "Ti(NMe2)3(StBu) (X = StBu, tert-butanethiolato)", "PBE0-D3(BJ)": 2.345}]}]}